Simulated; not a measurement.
{"formula": "V4CrIr5", "space_group": "P4/mmm", "property": "a calculation that gave no result", "of": {"calculation": "small strains"}, "method": {"name": "small strains, for the crystal as relaxed in r²SCAN", "program": "The DFT code for the ground state"}, "notes": ["The remaining notes are on the crystal's structure and ground state.", "r²SCAN puts the magnetic metals Cr, Fe and Co too low in energy beside many of their compounds, so one that has been made can seem unstable, most of all where that element is among its competing phases.", "r²SCAN can give a metal moments that are too large, or that the real one lacks, and can choose the wrong order."], "structure": {"cell": {"a": 2.74, "c": 18.199}, "sites": [["V", "2g", 0, 0, 0.2004], ["V", "2g", 0, 0, 0.4001], ["Cr", "1a", 0, 0, 0], ["Ir", "1d", 0.5, 0.5, 0.5], ["Ir", "2h", 0.5, 0.5, 0.1029], ["Ir", "2h", 0.5, 0.5, 0.3004]], "relaxed_in": "r²SCAN", "starting_structure": "a calculated one from the Alexandria database"}, "ground_state": {"method": "r²SCAN", "program": "dft", "energy_above_hull_meV_per_atom": 43, "magnetic_order": "antiferromagnetic"}, "notes_on_the_results": {"notes": ["A strained cell's calculation didn't finish."]}, "run_times": {"this_calculation": ["r²SCAN relaxation in a fixed cell for the elastic constants, out of memory (40 atoms, 12×12×12 k-mesh, spin-polarised): 96 s on 32 vCPUs (Intel Xeon)."]}}